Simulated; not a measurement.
{"material": "amorphous Ta₆₅Ir₂₁Si₁₄", "nominal_atomic_percent": {"Ir": 21.0, "Si": 14.0, "Ta": 65.0}, "how_its_cells_were_made": "The learned potential PET-MAD-S 1.6 cooled 6 melts of about 100 atoms (starting temperature 3300 to 3600 K) at 36 to 40 K/ps, with its pressure corrected to DFT's, to 45% of their starting temperature, and then to 300 K in a few ps. VASP, in r²SCAN at one k-point, without spin, then relaxed each glass's atoms and volume at 0 K. So fast a quench leaves more disorder than a real glass has, and the composition may really crystallise or unmix.", "cell": "Number 6 of 6. One cell's values scatter about the glass's.", "atoms_in_the_cell": {"Ir": 21, "Si": 14, "Ta": 65}, "structure": {"method": "A learned potential's quench, relaxed in r²SCAN by VASP.", "cubic_cell_side_angstrom": 11.907, "positions_angstrom": {"Ir": [[10.44, 3.14, 11.09], [4.6, 2.69, 5.22], [0.35, 3.52, 6.35], [9.79, 4.74, 5.73], [3.95, 0.94, 3.26], [7.86, 4.16, 7.73], [3.24, 10.86, 1.63], [10.66, 1.12, 9.2], [2.05, 0.82, 11.65], [8.27, 9.88, 4.52], [5.21, 8.87, 10.1], [11.68, 6.71, 3.11], [1.5, 5.76, 1.35], [1.19, 5.61, 8.3], [3.4, 9.09, 5.16], [8.65, 5.27, 10.18], [6.63, 5.75, 1.73], [8.06, 1.89, 2.87], [4.94, 3.99, 0.21], [2.53, 9.47, 9.38], [0.23, 10.52, 2.36]], "Si": [[3.36, 4.12, 8.43], [3.9, 1.88, 0.94], [6.98, 9.43, 8.58], [2.52, 7.26, 6.6], [3.68, 11.66, 8.55], [7.62, 5.85, 5.66], [4.69, 7.7, 3.68], [11.0, 10.97, 7.78], [2.12, 2.08, 4.74], [8.45, 0.36, 4.83], [6.14, 0.88, 4.26], [11.69, 0.75, 3.88], [7.77, 9.81, 2.05], [1.27, 7.48, 9.93]], "Ta": [[2.44, 6.37, 4.01], [3.64, 2.17, 10.09], [11.35, 0.64, 11.79], [5.41, 5.23, 4.2], [5.81, 3.05, 2.52], [5.34, 5.08, 6.88], [1.2, 0.07, 9.35], [9.14, 9.3, 7.28], [8.42, 7.49, 0.83], [3.16, 7.98, 11.64], [5.98, 6.65, 11.21], [8.7, 1.29, 7.21], [10.56, 5.22, 1.11], [4.19, 11.12, 11.19], [1.96, 11.26, 4.31], [4.29, 11.87, 5.97], [5.76, 4.4, 9.65], [0.17, 6.04, 5.83], [11.83, 8.24, 7.49], [1.24, 10.17, 11.85], [4.03, 6.11, 1.58], [1.02, 3.42, 0.43], [5.32, 10.24, 3.77], [2.78, 5.14, 10.82], [1.73, 10.43, 6.99], [10.85, 10.62, 5.25], [7.88, 3.95, 0.35], [4.46, 9.3, 7.51], [0.33, 4.06, 3.5], [6.11, 1.54, 11.32], [1.04, 2.98, 9.35], [2.33, 8.55, 2.32], [1.49, 1.36, 2.19], [11.31, 5.65, 10.3], [0.07, 1.09, 6.61], [5.46, 8.75, 1.33], [6.86, 6.83, 8.32], [8.71, 4.75, 3.22], [8.66, 0.78, 0.17], [8.15, 2.47, 9.72], [9.73, 6.42, 7.83], [7.32, 7.59, 3.44], [6.9, 11.06, 6.52], [11.31, 9.51, 9.86], [7.08, 10.1, 11.37], [8.89, 11.1, 9.53], [9.72, 7.54, 5.19], [3.84, 6.76, 8.86], [11.77, 7.71, 0.41], [10.47, 2.51, 1.92], [5.99, 11.9, 1.65], [5.61, 2.31, 7.78], [10.18, 8.73, 2.81], [6.19, 11.88, 9.05], [7.23, 3.17, 5.28], [10.42, 3.6, 8.24], [8.84, 8.07, 10.03], [10.04, 2.33, 4.92], [2.74, 4.51, 5.92], [2.65, 1.76, 7.31], [9.96, 9.96, 0.26], [9.67, 11.65, 2.59], [3.08, 3.69, 2.9], [0.76, 8.6, 4.76], [6.37, 8.17, 5.91]]}}, "density": {"method": "The volume that VASP's r²SCAN gave after the learned potential's quench.", "known_error": "Against 31 measured amorphous metals it was 3% high on average, and its root-mean-square error in a change was 9%.", "g_per_cm3": 15.9}, "resistivity": {"method": "Calculated by the Kubo–Greenwood formula, in r²SCAN without spin, by our plane-wave PAW DFT code, at 500 eV on a shifted 3×3×3 mesh. The formula's delta function is broadened to a half-width of 0.1 eV at 1/e of its height. The conductivity is averaged over the axes. The structure is VASP's relaxed one, with no thermal motion, so the temperature enters only by the Fermi function. Spin–orbit coupling, localisation beyond the cell, and a real sample's impurities, voids and surfaces are left out.", "known_error": "It narrowly missed our bar on 93 measured amorphous metals with under 40% of Mn, Fe and Co. It was about 10% low on average, and the root-mean-square error of the logarithm was 26% (32% among films), against 53% for one constant. By a split made afterwards, the 71 that are based on transition metals give 21% against 28%, with 83% of clearly different pairs in the right order, where our bar is 85%. All ten that measure over 300 µΩ cm came out at 0.4 to 0.7 of that. Only one of the 93 held nitrogen, and none was a boride or phosphide of an early transition metal.", "cautions": ["Some of these results are doubtful; see the notes after them."], "at_300_k_microohm_cm": 192.0, "at_other_broadenings_microohm_cm": {"0.05 eV": 208.0, "0.2 eV": 184.0, "0.4 eV": 170.0}, "notes_on_the_results": {"cautions": ["In this cell, the program found no broadening at which the conductivity is level at 300 K.", "Among the checked alloys that were calculated at 100 to 200 µΩ cm, one constant did as well as this method (22%), so a small difference from another such alloy may not be real."]}}, "density_of_states": {"method": "Our sums over the same levels, in r²SCAN without spin, by our plane-wave PAW DFT code, each broadened by exp(−x²/s²) with s = 0.15 eV, and counting both spins.", "known_error": "It wasn't checked against measurements. A measured Sommerfeld coefficient is larger than the bare one, by the electrons' coupling to vibrations and spins.", "at_the_fermi_level_per_ev_and_atom": 0.64}, "run_times": ["r²SCAN ground state and Kubo–Greenwood sums in our DFT code (100 atoms): 308 s on 16 vCPUs (AMD EPYC)."]}